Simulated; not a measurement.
{"formula": "ZrC", "space_group": "Fm-3m", "property": "the elastic constants, and the bulk, shear and Young's moduli, in a hybrid", "method": {"name": "small strains in a hybrid, starting from the crystal as relaxed in PBE0", "program": "dft", "run_in": "PBE0", "as_run": ["The DFT code strained the relaxed crystal in PBE0. Its stresses are corrected for a coarse k-mesh by runs of r²SCAN. r²SCAN has next to no gap there, so that correction is rough. With unscreened exchange a metal's shear constants may be further off."], "in_general": "The crystal is strained slightly along each independent direction, in the hybrid that relaxed it and its own magnetic order. Each cell's atoms are relaxed on a coarse k-mesh, and r²SCAN's change of stress on a fine one corrects for that, except in a magnetic or correlated insulator, or where a strain nearly closes r²SCAN's gap. The moduli are Hill's means at 0 K. The DFT code relaxes the crystal and each strained cell's atoms, and gives the stresses. Our own scripts combine them and fit the constants."}, "caution": "Some of these results are doubtful; see the notes after them.", "structure": {"cell": {"a": 4.692}, "sites": [["Zr", "4a", 0, 0, 0], ["C", "4b", 0.5, 0.5, 0.5]], "relaxed_in": "PBE0", "starting_structure": "a measured one from the Crystallography Open Database"}, "values": {"bulk_modulus_in_GPa": 239, "shear_modulus_in_GPa": 184, "Young's_modulus_in_GPa": 440}, "notes_on_the_results": {"notes": ["The DFT code strained the relaxed crystal in PBE0. Its stresses are corrected for a coarse k-mesh by runs of r²SCAN. r²SCAN has next to no gap there, so that correction is rough. With unscreened exchange a metal's shear constants may be further off.", "Elastic constants in GPa (atoms relaxed under strains of about 2%): C₁₁ = 500, C₁₂ = 108, C₄₄ = 177.", "A polycrystal, by Hill's mean: bulk modulus 239 GPa, shear modulus 184 GPa, Young's modulus 440 GPa, Poisson's ratio 0.19.", "With 2,744 k-points on the coarse mesh in place of 1,728, the bulk and shear moduli are 238 and 184 GPa, and single strains' stiffnesses move by up to 1%.", "Held at the hybrid's lattice and not its own, and with its atoms relaxed, r²SCAN gives a bulk modulus of 242 GPa and a shear modulus of 177 GPa."], "on_the_method": {"caveats": ["With 2,744 k-points on the coarse mesh in place of 1,728, the bulk and shear moduli are 238 and 184 GPa, and single strains' stiffnesses move by up to 1%."]}}, "run_times": {"this_calculation": ["r²SCAN relaxation in a fixed cell for the elastic constants (2 atoms, 25×25×25 k-mesh, 1 step): 4 s on 4 vCPUs (Intel Xeon).", "r²SCAN relaxation in a fixed cell for the elastic constants, 2 runs (2 atoms, 25×25×25 k-mesh, 1 step): 7 to 9 s each on 16 vCPUs.", "PBE0 relaxation in a fixed cell for the elastic constants, 2 runs (2 atoms, 12×12×12 k-mesh, 1 step): 37 to 52 s each on 16 vCPUs.", "r²SCAN single point for the elastic constants, 6 runs (2 atoms): from 3 s (12×12×12 k-mesh) to 10 s (25×25×25 k-mesh) on 4 vCPUs, summing to 35 s.", "PBE0 single point for the elastic constants, 2 runs (2 atoms, 14×14×14 k-mesh): 85 to 95 s each on 16 vCPUs (AMD EPYC).", "Together these used 79 vCPU-minutes."]}}